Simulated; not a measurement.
{"formula": "BAs", "space_group": "P6_3mc", "property": "refractive index and optical absorption", "method": {"name": "r²SCAN by independent particles, moved to HSE06's gap, without excitons, local fields, phonons or spin–orbit coupling", "program": "dft", "known_error": "In our tests on 54 crystals with direct gaps over 1.2 eV, it missed the refractive index measured below the gap by 3% on average, while Abbe numbers were about a quarter too high, and absorption near the edge was often only half the measured."}, "notes": ["The onsets share the error of HSE06's gap. In our tests on 150 semiconductors to which it gave 1 to 4 eV, HSE06 missed the measured gap by 0.3 eV on average, and was up to about 1 eV too narrow in ionic ones.", "The remaining notes are on the crystal's structure and ground state.", "The gap in r²SCAN is typically 20 to 30% too narrow, by our tests."], "caution": "Some of these results are doubtful; see the notes after them.", "values": {"refractive_index_at_long_wavelengths": 2.92, "electronic_permittivity": 8.51, "refractive_index_at_589_nm": 3.07, "refractive_index_at_589_nm_by_polarisation": {"across c": 3.03, "along c": 3.14}, "birefringence_at_long_wavelengths": 0.081, "birefringence_at_589_nm": 0.109, "abbe_number": null, "onset_of_direct_absorption_at_1_per_μm_eV": 3.56, "onset_above_band_gap_eV": 1.79, "onset_of_direct_absorption_at_10_per_μm_eV": 4.16, "direct_absorption_at_589_nm_per_μm": 0, "efficiency_of_an_ideal_solar_cell_0.5_μm_thick_by_direct_absorption_percent": 0.5}, "measured": ["Measured on BAs (F-43m): refractive index 3.02 (single crystal, at 778 nm, Brewster angle).", "Measured on BAs (F-43m): refractive index 3.04 (at 908 nm, Fabry-Perot interference).", "Measured on BAs (zincblende, F-43m): refractive index 3.04 (at 908 nm).", "Measured on BAs (F-43m): refractive index 3.29 (at 657 nm, Fabry-Perot interference)."], "structure": {"cell": {"a": 3.366, "c": 5.574}, "sites": [["B", "2b", "1/3", "2/3", 0], ["As", "2b", "1/3", "2/3", 0.3742]], "relaxed_in": "r²SCAN", "starting_structure": "a calculated one from the Alexandria database"}, "ground_state": {"method": "r²SCAN", "program": "dft", "energy_above_hull_meV_per_atom": 30, "magnetic_order": "none"}, "notes_on_the_results": {"notes": ["Every transition is moved up by 0.55 eV, which makes the least direct gap 2.98 eV, as in HSE06. The band gap in HSE06 is 1.78 eV, and without phonons nothing is absorbed between the two.", "The transition across r²SCAN's least direct gap, at Γ, is forbidden or nearly so: its Kane energy 2|p|²/m is under 0.01 eV. The first transition at that point whose mean Kane energy is 1 eV or more lies 0.45 eV higher.", "Direct absorption that is under 1 per μm, but can still matter in a thick piece, begins at the least direct gap of 2.98 eV.", "Some polarisation reaches 1 per μm at 3.45 eV, and at 3.72 eV all of them do, a spread of 0.27 eV. By axis, it is first reached at 3.72 eV across c and 3.45 eV along c.", "Up to 10 eV, the mean ε₂, smoothed, has a peak of 30 at 6.5 eV.", "The mean index rises by 0.1156 from 656 to 486 nm, for an Abbe number of 17.9, which doesn't count, since with phonons the crystal would absorb some of that light across its indirect gap.", "Sunlight (AM1.5G) offers 20.3 mA/cm² above the band gap of 1.78 eV, of which a film 500 nm thick on a mirror, with no reflection at its front, absorbs 0.4 by direct transitions. With only the radiative loss of a perfect absorber with that gap, a film's efficiency would be 0.5%. With so indirect a gap a real film also absorbs with a phonon's help, as silicon does, and could be far more efficient.", "Spin–orbit coupling, which is left out, narrows the band gap by 0.07 eV, and may move the onsets by as much.", "The remaining notes are on the crystal's structure and ground state.", "Another structure of this formula, a measured one (COD 9008833) in space group F-43m, lies 12 meV per atom below the crystal."]}, "run_times": {"this_property": ["HSE06 single point with band energies (4 atoms, 320 k-points, bands at 1 k-point): 12 s on 16 vCPUs (AMD EPYC).", "r²SCAN single point with independent-particle optics, 2 runs (4 atoms, 405 k-points): 4 s (1 k-point for the optics, 7 empty bands) and 21 s (13 empty bands) on 4 vCPUs (AMD EPYC).", "Together these used 4.9 vCPU-minutes."]}}